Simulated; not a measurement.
{"formula": "Ba3Au2", "space_group": "R-3c", "property": "Bader charges", "method": {"name": "r²SCAN, with Bader's analysis of the density", "program": "our DFT code", "known_error": "In our tests on over 100 crystals, our DFT code's and VASP's mean charges of an element differed by 0.01 e in the median, and by about 0.3 e at most, in perchlorates, where our DFT code's match a calculation with all the electrons."}, "notes": ["A Bader charge is not an oxidation state: in a salt it's usually smaller, and in an alloy it also counts how the atoms share the space.", "Our own script averages the atoms' charges, and gives any maximum of the density on a bond between two like atoms of a non-metal or metalloid to those atoms.", "Electrons between the atoms, as in an electride, count as an atom's unless the density has a maximum there.", "The values leave out spin–orbit coupling."], "caution": "The crystal's structure or ground state is in some doubt; see the notes after the results.", "values": {"mean_charges_e": {"Ba": 1.06, "Au": -1.59}, "mean_basin_volumes_Å3": {"Ba": 39.9, "Au": 50.7}}, "structure": {"cell": {"a": 8.177, "c": 22.913}, "sites": [["Ba", "18e", 0.3217, 0, 0.25], ["Au", "12c", 0, 0, 0.1618]], "relaxed_in": "r²SCAN", "starting_structure": "a calculated one from the Alexandria database"}, "ground_state": {"method": "r²SCAN", "program": "our DFT code", "energy_above_hull_meV_per_atom": 8, "magnetic_order": "none"}, "notes_on_the_results": {"notes": ["The remaining notes are on the crystal's structure and ground state.", "The crystal lies 8 meV per atom above another structure of this formula, one from the Materials Project in space group R-3."]}, "run_times": {"this_property": ["Our DFT code, r²SCAN single point with Bader charges (10 atoms, 6×6×6 k-mesh): 34 s on 4 vCPUs (AMD EPYC)."]}}